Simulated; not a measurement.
{"subject": "a clean grain boundary", "material": "W (bcc)", "boundary": "Σ29 (520)[001] symmetric tilt boundary", "method": "Plane-wave PAW DFT in our DFT code, at 0 K, without vibrations or spin–orbit coupling. The cell is a periodic bicrystal of 92 atoms, with two equivalent boundaries about 14 Å apart. r²SCAN relaxed its atoms (to 0.01 eV/Å, from a shaken start in place of the program's test for saddles) and its third vector, with the other two held at r²SCAN's bulk lattice. The boundary's energy is the bicrystal's excess over the perfect crystal, on the same k-points in the plane. The work of separation is the energy to part one boundary into two faces in the same repeat, so it has no plastic work and no larger reconstruction. The faces are as the cut leaves them, and may keep part of the boundary. r²SCAN relaxed the faces on a coarser mesh, and their energy is on the bicrystal's. The values in PBEsol and RPBE are single points on r²SCAN's structures, scaled evenly to each method's own bulk volume. The bicrystal's mesh has 64 k-points, a Gaussian smearing of 0.15 eV is extrapolated to none, and the smooth cutoff's middle is 450 eV in r²SCAN, 450 eV in PBEsol and 450 eV in RPBE. The search for lower electronic states was on for these energies.", "search": "Potentials only proposed the structures. 5,133 trials, many with annealing, varied the grains' slide and the boundary's number of atoms, in repeats of up to 2 coincidence cells. Most ran on the learned potential NEP89, and the learned potential PET-MAD ranked the best. The first two searches, which were independent, ended on the same energy. r²SCAN relaxed 4 candidates, and this is the lowest that ended soundly, or the simplest within 0.003 J/m² plus 0.7% of it. The cut is the weakest that the potential found among 68 flat and wavy ones, with the two weakest compared in r²SCAN.", "lab_check": "This sort missed its lab check, of clean boundaries in metals. The median of three of our higher-energy boundaries stood for a polycrystal. The energies were measured hot, and ours are at 0 K. Works of separation are unchecked.", "our_tests": "These are of samples from all our crystals. Of 62 boundaries searched again, about three times as long and from other seeds, 4 fell by 3 to 5% in energy and no other by over 1%. In 30, grains 1.7 times as thick changed the energy by 1.3% on average (at most 6.5%), and the excess volume by 0.03 Å (10% of its mean). Relaxing 13 again, with no symmetry and the program's own tolerances and test for saddles, left 12 within 0.5%, while one grain of the other transformed. On six, VASP's r²SCAN was within 3% of our DFT code's in the work of separation, and in the energy within 4%, or 0.003 J/m² for a twin of 0.02.", "geometry": {"relation": "The upper grain is the lower one turned by 180° about the boundary's normal.", "disorientation_deg": 43.6, "lower_grain's_directions": {"x": "[001]", "y": "[2-50]"}, "r²SCAN_lattice_constants_A": [3.169, 3.169, 3.169], "in_series": ["symmetric tilt about [001], at 43.6° (the tilt angle, which is 0° on (100))"]}, "boundary_energy_J_m2": {"r²SCAN": 2.83, "PBEsol": 2.705, "RPBE": 2.51}, "work_of_separation_J_m2": {"r²SCAN": 5.3, "PBEsol": 5.49, "RPBE": 4.62}, "agreement": "The methods agree on the sign of the boundary's energy, and span 11% of r²SCAN's value. The methods agree on the sign of the work of separation, and span 16% of r²SCAN's value.", "r²SCAN_plain_faces": {"about": "r²SCAN relaxed the perfect crystal's slab, 14 Å thick or more and in its smallest repeat, at the flat cut on this plane that the potential found weakest. Where the grains' planes differ, it's the mean of their two slabs. The work to those faces is the work of that cleaving less the boundary's energy.", "work_of_cleaving_the_perfect_crystal_J_m2": 8.11, "work_of_separation_to_those_faces_J_m2": 5.28}, "r²SCAN_form": {"about": "A bond joins atoms within 3.83 Å. An atom is disturbed if its nearest shells, of twelve or more atoms, lie, as a root mean square, over a tenth of the shortest bond from their places in either grain. A hole's radius is the distance from its middle to the nearest nucleus. Counts are for one boundary.", "excess_volume_A3_per_A2": 0.36, "repeat_in_coincidence_cells": 1, "repeat's_area_A2": 54.1, "the_boundary's_plane_is": "no mirror or glide plane", "disturbed_atoms_per_nm2": 33.3, "net_bonds_missing_per_nm2": 14.8, "bonds_cut_in_separation_per_nm2": 48.1, "shortest_distances_A": {"bicrystal": {"W–W": 2.51}, "bulk": {"W–W": 2.74}}, "roomiest_hole's_radius_A": {"bicrystal": 2.19, "bulk": 1.77}}, "r²SCAN_sites": {"about": "The 11 most disturbed of the boundary's unlike sites, and then the bulk's.", "columns": ["element", "height_over_the_boundary_A", "in_each_repeat", "bonds", "shortest_bond_A", "mean_bond_A", "voronoi_volume_A3", "bader_charge_e"], "rows": [["W", 0.68, 2, 14, 2.65, 3.04, 18.1, 0.11], ["W", 0.54, 2, 13, 2.65, 3.03, 17.9, 0.02], ["W", 1.84, 2, 14, 2.51, 3.05, 17.7, 0.03], ["W", 2.12, 2, 12, 2.67, 2.89, 16.9, 0.06], ["W", 0.51, 2, 13, 2.51, 2.96, 16.3, -0.11], ["W", 1.27, 2, 13, 2.65, 2.95, 16.8, -0.04], ["W", 3.01, 2, 13, 2.67, 2.91, 16.2, -0.05], ["W", 1.44, 2, 13, 2.65, 2.92, 16.4, -0.03], ["W", 2.57, 2, 13, 2.69, 2.94, 16.8, -0.04], ["W", 3.84, 2, 14, 2.61, 2.95, 15.9, -0.02], ["W", 2.44, 2, 14, 2.62, 2.92, 15.7, -0.01], ["W", "bulk", null, 14, 2.74, 2.93, 15.9, 0.0]]}, "r²SCAN_other_forms": [{"repeat_in_coincidence_cells": 1, "boundary_energy_J_m2": 2.844, "excess_volume_A3_per_A2": 0.32}, {"repeat_in_coincidence_cells": 1, "boundary_energy_J_m2": 2.929, "excess_volume_A3_per_A2": 0.34}], "r²SCAN_structure": {"about": "The relaxed bicrystal, in Cartesian Å. One boundary lies at z = 13.89, and the other at about 0.", "cell": [[3.169, 0.0, 0.0], [0.0, 17.066, 0.0], [0.0, 0.0, 27.779]], "atoms": ["W 1.91 14.49 0.51", "W 0.14 9.55 0.54", "W 1.55 3.97 0.68", "W 0.26 16.54 1.27", "W 1.78 11.52 1.44", "W 0.43 6.38 1.84", "W 1.90 1.50 2.12", "W 0.26 13.55 2.44", "W 1.87 8.53 2.57", "W 0.26 3.51 3.01", "W 1.86 15.63 3.33", "W 0.25 10.60 3.52", "W 1.89 5.56 3.84", "W 0.28 0.60 4.20", "W 1.84 12.65 4.45", "W 0.29 7.66 4.68", "W 1.87 2.65 5.07", "W 0.26 14.72 5.37", "W 1.86 9.70 5.56", "W 0.28 4.71 5.91", "W 1.86 16.78 6.26", "W 0.27 11.76 6.49", "W 1.86 6.77 6.75", "W 0.28 1.76 7.14", "W 1.85 13.83 7.40", "W 0.28 8.82 7.63", "W 1.87 3.82 7.98", "W 0.27 15.89 8.33", "W 1.85 10.88 8.52", "W 0.28 5.88 8.82", "W 1.87 0.87 9.21", "W 0.25 12.95 9.44", "W 1.86 7.94 9.69", "W 0.30 2.97 10.05", "W 1.84 15.00 10.37", "W 0.27 9.97 10.56", "W 1.84 5.03 10.88", "W 0.29 0.00 11.31", "W 1.84 12.05 11.44", "W 0.32 7.03 11.77", "W 2.01 2.15 12.05", "W 0.19 14.07 12.45", "W 1.84 9.06 12.62", "W 3.13 4.56 13.21", "W 1.72 16.04 13.35", "W 0.33 11.11 13.38", "W 1.26 2.58 14.40", "W 3.03 7.51 14.43", "W 1.62 13.10 14.57", "W 2.91 0.53 15.16", "W 1.39 5.54 15.33", "W 2.74 10.69 15.73", "W 1.27 15.56 16.01", "W 2.91 3.52 16.33", "W 1.30 8.54 16.46", "W 2.91 13.56 16.89", "W 1.31 1.43 17.22", "W 2.91 6.47 17.41", "W 1.28 11.50 17.73", "W 2.89 16.47 18.09", "W 1.33 4.41 18.34", "W 2.88 9.41 18.57", "W 1.30 14.42 18.96", "W 2.90 2.35 19.26", "W 1.31 7.36 19.45", "W 2.89 12.36 19.80", "W 1.31 0.29 20.15", "W 2.90 5.30 20.38", "W 1.30 10.30 20.64", "W 2.89 15.30 21.03", "W 1.32 3.23 21.29", "W 2.89 8.25 21.52", "W 1.30 13.24 21.87", "W 2.90 1.17 22.22", "W 1.32 6.19 22.41", "W 2.88 11.18 22.71", "W 1.30 16.19 23.10", "W 2.91 4.12 23.33", "W 1.31 9.13 23.58", "W 2.86 14.10 23.94", "W 1.33 2.06 24.26", "W 2.90 7.10 24.44", "W 1.33 12.04 24.77", "W 2.88 17.06 25.20", "W 1.33 5.02 25.33", "W 2.85 10.03 25.66", "W 1.15 14.91 25.94", "W 2.97 2.99 26.34", "W 1.33 8.00 26.51", "W 0.03 12.50 27.10", "W 1.45 1.02 27.24", "W 2.84 5.95 27.26"]}, "run_times": ["search for the boundary's low forms, on the learned potential NEP89 (in LAMMPS) and the learned potential PET-MAD, 2 runs: 985 to 1,008 s each on 16 vCPUs (Intel Xeon).", "r²SCAN relaxation of the bulk, in our DFT code (1 atoms): 18 s on 16 vCPUs (AMD EPYC).", "r²SCAN relaxation of one form of the boundary, with single points of it and of the perfect crystal, in our DFT code, 4 runs (92 to 96 atoms): 391 to 627 s each on 16 vCPUs (AMD EPYC).", "r²SCAN single points of the bicrystal and the perfect crystal, in our DFT code, 3 runs (92 to 96 atoms): 1,536 to 3,537 s each on 16 vCPUs (Intel Xeon, Intel Xeon Platinum 8488C).", "search for the weakest cut, on the learned potential PET-MAD (92 atoms): 91 s on 16 vCPUs (Intel Xeon).", "r²SCAN relaxation and single point of the cleaved cell, in our DFT code, 2 runs (92 atoms): 861 to 1,184 s each on 32 vCPUs (AMD EPYC, Intel Xeon).", "PBEsol relaxation of the bulk, in our DFT code (1 atoms): 13 s on 16 vCPUs (AMD EPYC).", "PBEsol single points of the bicrystal and the perfect crystal, in our DFT code (92 atoms): 1,551 s on 16 vCPUs (Intel Xeon).", "PBEsol single point of the cleaved cell, in our DFT code (92 atoms): 604 s on 32 vCPUs (AMD EPYC 9755).", "RPBE relaxation of the bulk, in our DFT code (1 atoms): 14 s on 16 vCPUs (AMD EPYC).", "RPBE single points of the bicrystal and the perfect crystal, in our DFT code (92 atoms): 1,320 s on 16 vCPUs (Intel Xeon).", "RPBE single point of the cleaved cell, in our DFT code (92 atoms): 632 s on 32 vCPUs (AMD EPYC 9755).", "search for the perfect crystal's weakest flat cut, on the learned potential PET-MAD (48 atoms): 20 s on 8 vCPUs (Intel Xeon).", "r²SCAN relaxation and single point of the cleaved cell, in our DFT code (48 atoms): 1,402 s on 16 vCPUs (Intel Xeon Platinum 8488C)."]}